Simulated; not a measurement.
{"formula": "GeSbTe3", "space_group": "R-3", "property": "surface energy and band edges", "of": {"face": "(1 0 -1 7)", "termination": "half a plane of Te, with Te (out of SbTe) at 0.95 Å, Ge at 1.64 Å, Sb (out of SbTe) at 1.79 Å, Te at 1.88 Å, half a plane of Te at 2.75 Å and Te at 3.56 Å beneath it as cut"}, "method": {"name": "r²SCAN+rVV10 on a slab, with HSE06 for the band edges that are marked so", "program": "dft", "known_error": "In our tests on ten faces, ionisation energies were on average 0.4 eV off in HSE06 and 0.8 in r²SCAN, and up to 1.1 and 1.7 too low (MgO), and seven faces' affinities 0.3 and 0.4 eV off on average, and up to 0.9 and 1.2; the surface energy is untested."}, "notes": ["Layers, chains or molecules can stay where the learned potential left them, with forces under the limit, so the outer atoms' moves are unsure.", "The cut isn't flat, but goes round some atoms.", "The cut breaks 3.4 Sb–Te (3.10 to 3.11 Å) bonds per nm², for the two new faces together.", "The slab is bare and stoichiometric. A learned potential (PET-OMat) chose its cut and starting positions, from which r²SCAN+rVV10 relaxed it, with its middle held. A reconstruction may have been missed.", "The remaining notes are on the crystal's structure and ground state.", "The ground state's two gaps alone don't show whether spin–orbit coupling has inverted the bands.", "Without spin–orbit coupling, a narrow gap in r²SCAN+rVV10 of a compound of Sb, Te, Hg or Tl can be too wide as well as too narrow.", "With spin–orbit coupling a gap in r²SCAN+rVV10 is usually too narrow, unless the bands are inverted, so it needn't be nearer the real one than the gap without."], "caution": "Some of these results are doubtful; see the notes after them.", "values": {"surface_energy_J_per_m2": 0.28, "ionisation_energy_eV": 4.76, "electron_affinity_eV": 4.41, "ionisation_energy_hse06_eV": 4.87, "electron_affinity_hse06_eV": 4.32, "gap_at_face_eV": 0.35, "tensile_surface_stress_averaged_over_directions_N_per_m": 0.2, "outer_atoms_move_out_from_slab_middle_A": {"Te": -0.03}}, "structure": {"cell": {"a": 7.268, "c": 21.449}, "sites": [["Ge", "6c", 0, 0, 0.056], ["Sb", "6c", 0, 0, 0.3337], ["Te", "18f", 0.0023, 0.342, 0.9079]], "relaxed_in": "r²SCAN+rVV10", "starting_structure": "a guess, made by putting other elements into another crystal's structure, and relaxing or resizing it with learned potentials", "slab": {"atoms": 60, "thickness_A": 16.5, "surface_cell": {"a": 7.27, "b": 16.73, "gamma": 102.5}}}, "ground_state": {"method": "r²SCAN+rVV10", "program": "dft", "energy_above_hull_meV_per_atom": 0, "magnetic_order": "none"}, "notes_on_the_results": {"notes": ["The values leave out spin–orbit coupling, which takes the crystal's gap from 0.35 to 0.20 eV, and can move both band edges. If it inverts the bands, the real face may have states that cross the gap.", "The remaining notes are on the crystal's structure and ground state.", "An estimate puts this formula's other structure higher. It rests on a stored DFT result in the DFT code's r²SCAN+D4, shifted by a fit to the scale of the DFT code's r²SCAN+rVV10. Only the shift depends on a structure that a learned potential relaxed."]}, "run_times": {"this_property": ["The learned potential PET-OMat, first guess at the structure, which DFT may not use (10 atoms): 11 s on 4 vCPUs (AMD EPYC).", "The learned potential PET-OMat, screening and relaxations of candidate slabs, 3 runs (at most 128 atoms): from 54 s (1 face) to 4.4 min (14 faces) on 16 vCPUs, summing to 6.3 min.", "r²SCAN+rVV10 relaxation in a fixed cell, 9 runs (cell with vacuum): from 14 s (30 atoms, 16 k-points, 2 steps) to 2.0 min (60 atoms, 8 k-points, 6 steps) on 16 vCPUs (AMD EPYC), summing to 9.5 min.", "r²SCAN+rVV10 single point, 4 runs: from 13 s (10 atoms, 80 k-points) to 18 s (10 atoms, 108 k-points) on 4 vCPUs (AMD EPYC), summing to 59 s.", "r²SCAN+rVV10 single point, 12 runs: from 11 s (10 atoms, 104 k-points) to 89 s (50 atoms, 40 k-points, cell with vacuum) on 16 vCPUs (AMD EPYC), summing to 6.9 min.", "r²SCAN+rVV10 single point with band energies, 3 runs (cell with vacuum): from 16 s (30 atoms, 16 k-points, bands at 8 k-points) to 1.9 min (60 atoms, 8 k-points, bands at 17 k-points) on 16 vCPUs (AMD EPYC), summing to 3.4 min.", "r²SCAN+rVV10 single point with band energies (10 atoms, 4×4×4 k-mesh, bands at 1 k-point): 6 s on 4 vCPUs (AMD EPYC).", "HSE06 single point with band energies (10 atoms, 4×4×4 k-mesh, bands at 1 k-point): 38 s on 16 vCPUs (AMD EPYC).", "HSE06 single point, 3 runs (cell with vacuum): from 5.1 min (20 atoms, 9 k-points) to 2.0 h (30 atoms, 6 k-points) on 16 vCPUs (AMD EPYC), summing to 3.6 h.", "HSE06 single point (40 atoms, 3 k-points, cell with vacuum): 39 min on 32 vCPUs (AMD EPYC).", "Together these used 86 vCPU-hours.", "These runs were for 4 cuts of its faces together."]}}